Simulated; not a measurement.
{"material": "Im-3m Ta(110) on Pnma Co₂Si(101)", "family": "joints between two conductors", "design": {"substrate": "Co2Si", "film": "Ta", "fit": 1}, "method": "One abrupt interface between two stoichiometric slabs in vacuum, at 0 K, with the film strained to the substrate. Indices are on the axes of each space group's standard setting. Each crystal was relaxed beforehand in r²SCAN+rVV10 in VASP. The learned potential PET-MAD ranked its faces and endings, and with D3 chose the arrangement, and but for magnetic metals and some other magnets set the film's thinning and inner displacements and each slab's far face, which DFT holds as they are. r²SCAN+rVV10 in our DFT code (PAW, 480 eV, dipole correction) relaxed up to 6 Å on each side of the interface, and the same atoms of each slab alone, for up to three pairs of endings. The values are those of the pair with the highest work of separation less the cost of its two cuts, which is the potential's less what the bare slabs gain in DFT.", "check_against_measurements": {"summary": "The works were compared with published values for 30 pairs. The 6 pairs of solid elements, whose values rest on estimated surface energies, were 0.27 J/m² off (root mean square), but the 24 of a metal on a carbide, nitride or boride, mostly measured as liquid drops and then raised by 28% (the median by which the solid metals' calculated surface energies exceed their liquids' measured surface tensions), were 1.3 J/m² too high on average, and their differences hardly beat predicting none (1.15 against 1.26 J/m²). The work functions of 41 faces, nearly all of elements, were 0.31 eV off, and 0.11 eV too low on average. Works between other compounds, and the distance, are unchecked. About a fifth of the library was added after this comparison: most of its magnets, ordered alloys and semimetals, every crystal of over 24 atoms, and those with Pr, Nd or a noble gas.", "properties": {"work of separation": {"bar": "missed, with an error in a change of 1.18 J/m², against a bar of 0.45 and 1.44 for predicting no change", "least_change_taken_as_resolved": "1.45 J/m²"}, "contact potential": {"bar": "missed, with an error in a change of 0.41 eV, against a bar of 0.30 and 0.82 for predicting no change", "least_change_taken_as_resolved": "0.45 eV"}}}, "warnings": ["Nothing tests whether the two crystals would react, or whether this interface could be grown. Other faces, endings or oxygen contents can give very different values."], "substrate": {"formula": "Co2Si", "space_group": "Pnma", "lattice_lengths_A": [4.798, 3.659, 6.982], "face": "(101)", "cells_in_the_ending": 1, "outer_planes_before_relaxing": "Co, Co₂Si at 0.5 Å, Co at 0.9 Å, Si at 1.2 Å", "bare_work_function_eV": 4.98}, "film": {"formula": "Ta", "space_group": "Im-3m", "lattice_lengths_A": [3.294, 3.294, 3.294], "face": "(110)", "cells_in_the_ending": 1, "outer_planes_before_relaxing": "Ta, Ta at 2.3 Å", "note": "The lattice lengths are the unstrained crystal's, and the bare levels the strained film's.", "bare_work_function_eV": 4.92}, "fit": "8 cells of Ta(110) on 2 of Co₂Si(101), with [3-31] along [010], in 62.0 Å² and 112 atoms; the film is strained by +3.2% and −2.1% in the plane and −0.5% along its normal", "values": {"work_of_separation_J_per_m2": 5.68, "shortest_distance_across_A": 2.31, "contact_potential_eV": -0.06}, "standard_errors": {}, "definitions": {"work_of_separation_J_per_m2": "The energy to part the interface into two relaxed slabs, with the film still strained.", "shortest_distance_across_A": "The shortest distance between an atom of the substrate and one of the film.", "contact_potential_eV": "The film's work function less the substrate's, on the bare faces that join."}, "search": ["the learned potential PET-MAD, with D3's dispersion, relaxed 30 placings of 3 pairs of endings, and has a work of separation of 5.94 J/m² for this one", "Co₂Si ends, before relaxing and in one cell of its face, in Co, Co₂Si at 0.5 Å, Co at 0.9 Å, Si at 1.2 Å"], "other_endings": ["in the same DFT with Co₂Si ending in Si, Co at 0.3 Å, Co₂Si at 0.7 Å, Co at 1.2 Å, which ranks 0.24 J/m² behind: contact potential +0.01 eV and work of separation 5.37 J/m² (its joined cell's furthest atom, of Si, moved 0.32 Å)", "in the same DFT with Co₂Si ending in Co₂Si, Co at 0.5 Å, Si at 0.8 Å, Si at 1.6 Å, which ranks 0.51 J/m² behind: contact potential +0.20 eV and work of separation 5.36 J/m² (its joined cell's furthest atom, of Co, moved 0.27 Å)"], "bonding": "shortest distance across 2.31 Å (Ta–Co, the film's atom first); contacts within 1.17 times their covalent radii and 0.7 Å of both atoms' shortest: Ta–Co 35.5 per nm² at 2.31–3.16 Å, Ta–Si 12.9 per nm² at 2.54–3.06 Å", "structure": {"cell_A": [[7.319, 0.0, 0.0], [0.0, 8.472, 0.0], [0.0, 0.0, 34.56]], "symbols": "Co Si Co Co Co Si Si Co Co Co Si Co Co Si Co Co Co Si Si Co Co Co Si Co Co Si Co Co Co Si Si Co Co Co Si Co Co Si Co Co Co Si Si Co Co Co Si Co Co Si Co Co Co Si Si Co Co Co Si Co Co Si Co Co Co Si Si Co Co Co Si Co Ta Ta Ta Ta Ta Ta Ta Ta Ta Ta Ta Ta Ta Ta Ta Ta Ta Ta Ta Ta Ta Ta Ta Ta Ta Ta Ta Ta Ta Ta Ta Ta Ta Ta Ta Ta Ta Ta Ta Ta", "substrate_atoms": 72, "positions_from_the_learned_potential_A": [[0.91, 1.48, 6.52], [2.74, 5.41, 6.72], [0.91, 6.7, 6.84], [2.75, 0.11, 6.9], [0.91, 4.08, 7.08], [2.74, 2.57, 7.25], [0.92, 0.01, 8.26], [2.74, 6.84, 8.57], [0.91, 2.36, 8.8], [2.74, 4.2, 8.86], [0.92, 5.53, 9.0], [2.74, 0.71, 9.38], [0.91, 7.47, 10.26], [2.74, 2.67, 10.57], [0.91, 3.98, 10.7], [2.74, 5.8, 10.76], [0.92, 1.37, 11.05], [2.74, 8.1, 11.39], [0.92, 5.81, 12.13], [2.74, 4.09, 12.46], [0.92, 8.1, 12.77], [2.75, 1.46, 12.78], [0.91, 2.79, 12.93], [2.74, 6.4, 13.34], [0.9, 4.75, 14.16], [2.75, 8.37, 14.45], [0.92, 1.23, 14.64], [2.71, 3.08, 14.62], [0.89, 7.07, 14.99], [2.71, 5.4, 15.41], [0.88, 3.05, 16.02], [2.77, 1.38, 16.31], [0.92, 5.4, 16.86], [2.79, 7.31, 16.79], [0.94, 0.06, 16.73], [2.7, 3.61, 17.09], [4.57, 1.48, 6.52], [6.4, 5.41, 6.72], [4.57, 6.7, 6.84], [6.41, 0.11, 6.9], [4.57, 4.08, 7.08], [6.4, 2.57, 7.25], [4.57, 0.01, 8.26], [6.4, 6.84, 8.57], [4.57, 2.36, 8.8], [6.4, 4.2, 8.86], [4.57, 5.53, 9.0], [6.4, 0.71, 9.38], [4.57, 7.47, 10.26], [6.4, 2.67, 10.57], [4.57, 3.98, 10.7], [6.4, 5.8, 10.76], [4.57, 1.37, 11.05], [6.4, 8.1, 11.39], [4.57, 5.8, 12.14], [6.4, 4.09, 12.46], [4.57, 8.09, 12.77], [6.41, 1.45, 12.79], [4.58, 2.81, 12.93], [6.4, 6.42, 13.3], [4.56, 4.76, 14.2], [6.42, 8.39, 14.5], [4.61, 1.24, 14.61], [6.4, 3.08, 14.61], [4.59, 7.1, 15.02], [6.39, 5.48, 15.38], [4.53, 3.05, 15.96], [6.49, 1.47, 16.48], [4.49, 5.44, 16.84], [6.36, 7.26, 16.86], [4.64, 0.26, 16.73], [6.31, 3.83, 16.98], [4.95, 2.5, 28.04], [5.41, 4.1, 25.84], [4.95, 2.51, 23.49], [5.4, 4.05, 21.13], [4.91, 2.53, 18.66], [0.38, 3.56, 28.04], [0.83, 5.15, 25.84], [0.38, 3.57, 23.49], [0.84, 5.14, 21.18], [0.5, 3.54, 18.81], [3.12, 4.62, 28.04], [3.58, 6.21, 25.84], [3.12, 4.63, 23.49], [3.59, 6.21, 21.25], [3.19, 4.77, 19.02], [5.87, 5.68, 28.04], [6.32, 7.27, 25.84], [5.87, 5.69, 23.49], [6.33, 7.28, 21.17], [6.01, 5.64, 18.86], [1.29, 6.74, 28.04], [1.75, 8.33, 25.84], [1.29, 6.74, 23.49], [1.76, 8.34, 21.17], [1.27, 6.81, 18.88], [4.04, 7.8, 28.04], [4.49, 0.92, 25.84], [4.04, 7.8, 23.49], [4.5, 0.95, 21.12], [4.06, 7.66, 18.95], [6.78, 0.39, 28.04], [7.24, 1.98, 25.84], [6.78, 0.39, 23.49], [7.24, 1.98, 21.13], [6.69, 0.39, 18.87], [2.21, 1.44, 28.04], [2.66, 3.04, 25.84], [2.21, 1.45, 23.49], [2.64, 3.01, 21.17], [2.21, 1.35, 18.74]], "relaxed_positions_A": [[0.91, 1.48, 6.52], [2.74, 5.41, 6.72], [0.91, 6.7, 6.84], [2.75, 0.11, 6.9], [0.91, 4.08, 7.08], [2.74, 2.57, 7.25], [0.92, 0.01, 8.26], [2.74, 6.84, 8.57], [0.91, 2.36, 8.8], [2.74, 4.2, 8.86], [0.92, 5.53, 9.0], [2.74, 0.71, 9.38], [0.91, 7.47, 10.26], [2.74, 2.67, 10.57], [0.91, 3.98, 10.7], [2.74, 5.8, 10.76], [0.92, 1.37, 11.05], [2.74, 8.1, 11.39], [0.92, 5.8, 12.14], [2.74, 4.09, 12.47], [0.92, 8.1, 12.78], [2.75, 1.47, 12.78], [0.91, 2.8, 12.95], [2.74, 6.41, 13.35], [0.9, 4.76, 14.18], [2.75, 8.39, 14.47], [0.93, 1.25, 14.65], [2.7, 3.09, 14.65], [0.89, 7.09, 15.03], [2.72, 5.41, 15.44], [0.89, 3.03, 16.1], [2.78, 1.36, 16.36], [0.93, 5.44, 16.9], [2.79, 7.3, 16.83], [0.93, 0.08, 16.78], [2.71, 3.65, 17.12], [4.57, 1.48, 6.52], [6.4, 5.41, 6.72], [4.57, 6.7, 6.84], [6.41, 0.11, 6.9], [4.57, 4.08, 7.08], [6.4, 2.57, 7.25], [4.57, 0.01, 8.26], [6.4, 6.84, 8.57], [4.57, 2.36, 8.8], [6.4, 4.2, 8.86], [4.57, 5.53, 9.0], [6.4, 0.71, 9.38], [4.57, 7.47, 10.26], [6.4, 2.67, 10.57], [4.57, 3.98, 10.7], [6.4, 5.8, 10.76], [4.57, 1.37, 11.05], [6.4, 8.1, 11.39], [4.57, 5.8, 12.15], [6.4, 4.09, 12.46], [4.57, 8.09, 12.77], [6.41, 1.46, 12.78], [4.58, 2.81, 12.94], [6.41, 6.43, 13.32], [4.57, 4.77, 14.21], [6.42, 8.4, 14.51], [4.62, 1.25, 14.61], [6.41, 3.1, 14.65], [4.59, 7.11, 15.02], [6.4, 5.49, 15.41], [4.54, 3.04, 15.99], [6.48, 1.46, 16.5], [4.52, 5.46, 16.86], [6.35, 7.29, 16.9], [4.65, 0.26, 16.72], [6.33, 3.85, 17.01], [4.92, 2.56, 28.07], [5.38, 4.15, 25.88], [4.92, 2.56, 23.53], [5.37, 4.1, 21.17], [4.85, 2.6, 18.67], [0.35, 3.61, 28.07], [0.8, 5.21, 25.88], [0.35, 3.62, 23.53], [0.82, 5.2, 21.22], [0.5, 3.59, 18.86], [3.09, 4.67, 28.07], [3.55, 6.26, 25.88], [3.09, 4.68, 23.53], [3.58, 6.28, 21.29], [3.15, 4.86, 19.03], [5.84, 5.73, 28.07], [6.29, 7.32, 25.88], [5.84, 5.74, 23.53], [6.31, 7.33, 21.23], [5.97, 5.67, 18.9], [1.26, 6.79, 28.07], [1.72, 8.38, 25.88], [1.26, 6.8, 23.53], [1.72, 8.39, 21.21], [1.22, 6.86, 18.92], [4.01, 7.85, 28.07], [4.46, 0.97, 25.88], [4.01, 7.85, 23.53], [4.45, 1.0, 21.18], [4.05, 7.75, 18.99], [6.75, 0.44, 28.07], [7.21, 2.03, 25.88], [6.75, 0.44, 23.53], [7.2, 2.03, 21.19], [6.68, 0.45, 18.92], [2.18, 1.5, 28.07], [2.63, 3.09, 25.88], [2.18, 1.5, 23.53], [2.61, 3.07, 21.21], [2.16, 1.41, 18.8]], "largest_force_eV_per_A": 0.029}, "notes_on_the_results": {"warnings": ["Co₂Si relaxed to a volume 6% under that of the measured structure from which it started."]}, "run_times": ["structure search with the learned potential PET-MAD and D3 (112 atoms): 203 s on 16 vCPUs (AMD EPYC).", "r²SCAN+rVV10 relaxation of a slab in our DFT code, 7 runs (40 to 112 atoms): 55 to 228 s each on 16 vCPUs (AMD EPYC, Intel Xeon).", "r²SCAN+rVV10 single point of a slab in our DFT code, 7 runs (40 to 112 atoms): 23 to 381 s each on 16 vCPUs (AMD EPYC, Intel Xeon)."]}